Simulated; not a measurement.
{"formula": "CaAl12O19", "space_group": "P6_3/mmc", "property": "orbital make-up of the electronic states", "method": {"name": "r²SCAN, with Löwdin's projections of the states", "program": "our DFT code", "known_error": "In our tests on 61 crystals, our DFT code and VASP agreed within 0.05 eV on a centre and 1 point on a share nine times in ten, but another choice of orbitals often changes a share by 10 to 60% of itself, and typically moves a centre by 0.1 eV, or by 0.3 for an early metal's d and 0.7 for a metal's p."}, "notes": ["Our DFT code projects the states on free atoms' orbitals, made orthogonal by Löwdin's method, and our own script averages over energy, so counts and shares are approximate.", "A shell's centre is the mean energy of the middle 80% of its filled states, over all its element's atoms, and its marks are the means around their 10% and 90% points. Its count includes its share of the bonds, so a formally empty shell has one too.", "What a shell has below the lowest energy that is counted, as in the 2s bands of N, O and F, is left out, so its count can be short.", "Energies are from the valence-band top, and states are counted down to −12 eV. A shell may have gaps between its marks, so its centre is a mean and needn't be a level. Weight in a distant band can pull a mark far out, and the centre too.", "The shares of the highest filled and the lowest empty state are means over any states that are degenerate with them. Those within 0.3 eV can differ, since a flatter band nearby can outweigh that state.", "The empty d shell of Ca is projected on for the shares, and not for the counts.", "The d shell of Ca is wide enough to take in part of the neighbours' states, so its weight in the filled states can be too high.", "The remaining notes are on the crystal's structure and ground state.", "The gap in r²SCAN is typically 20 to 30% too narrow, by our tests."], "caution": "Some of these results are doubtful; see the notes after them.", "values": {"filled_shells": {"Al 3p": {"electrons_per_atom": 0.7, "centre_eV": -4.42, "lower_mark_eV": -6.5, "upper_mark_eV": -2.2}, "O 2p": {"electrons_per_atom": 5.2, "centre_eV": -3.22, "lower_mark_eV": -6.2, "upper_mark_eV": -0.9}}, "shares_within_0.3_eV_of_the_valence_band_top_percent": {"O 2p": 97, "Ca 3d": 1, "the rest": 2}, "shares_within_0.3_eV_of_the_conduction_band_bottom_percent": {"Al 3p": 9, "O 2p": 6, "the rest": 86}, "shares_of_the_highest_filled_state_percent": {"O 2p": 99, "the rest": 1}, "shares_of_the_lowest_empty_state_percent": {"Al 3p": 4, "O 2p": 3, "the rest": 93}}, "structure": {"cell": {"a": 5.562, "c": 21.818}, "sites": [["Ca", "2c", "1/3", "2/3", 0.25], ["Al", "2a", 0, 0, 0], ["Al", "2b", 0, 0, 0.25], ["Al", "4f", "1/3", "2/3", 0.5283], ["Al", "4f", "1/3", "2/3", 0.6912], ["Al", "12k", 0.1683, 0.3366, 0.1095], ["O", "4e", 0, 0, 0.1502], ["O", "4f", "1/3", "2/3", 0.0546], ["O", "6h", 0.8184, 0.6368, 0.25], ["O", "12k", 0.155, 0.31, 0.5523], ["O", "12k", 0.4966, 0.9932, 0.1494]], "relaxed_in": "r²SCAN", "starting_structure": "a calculated one from the Materials Project"}, "ground_state": {"method": "r²SCAN", "program": "our DFT code", "energy_above_hull_meV_per_atom": 2, "magnetic_order": "none"}, "notes_on_the_results": {"notes": ["The rest of the states lies in shells that aren't named, such as most elements' outer s, or in no orbital, as between the atoms. At the conduction-band bottom it is so large that the named shells are a poor description. Most metals' empty p shells aren't projected on, so their neighbours' counts and shares take in part of that weight."]}, "run_times": {"this_property": ["Our DFT code, r²SCAN single point with density of states, 2 runs (64 atoms, 75 k-points, 432-point k-mesh for the density of states): 52 to 53 s each on 16 vCPUs (AMD EPYC).", "Of these, the runs added for the analysis of the shells used 14 vCPU-minutes.", "Of these, the runs added for the analysis of the band edges used 14 vCPU-minutes."]}}